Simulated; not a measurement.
{"reaction": "[Pd(H₂O)₄]²⁺ + C₂H₂N₃⁻ ⇌ [Pd(C₂H₃N₃)(OH)(H₂O)₂]⁺ + H₂O", "what": "Binding of C₂H₂N₃⁻, to give Pd(II) with 1 × 1,2,4-triazole, at a net charge of +1", "ligand": {"name": "1,2,4-triazole", "as_a_neutral_molecule": "C₂H₃N₃", "SMILES_without_its_movable_protons,_and_with_its_donors_numbered": "c1[n:3]c[n-:1][n:2]1"}, "about": "An equilibrium in water at 25 °C and infinite dilution, of the sort that decides what wet etches, cleans and polishes dissolve and keep in solution. A complex here has one central atom, and is given in its lowest form found, with whatever number of bound waters that has. Ions and ligands are crossed to fill series, so many of these species would really precipitate, polymerise or react further, or form too slowly to be seen, and none of that is considered.", "series": ["Binding of C₂H₂N₃⁻, to give M(II) with 1 × 1,2,4-triazole, at a net charge of +1", "Binding of L, with a charge of −1, to give Pd(II) with 1 × L, at a net charge of +1", "Binding of C₂H₂N₃⁻, to give Pd(II) with n × 1,2,4-triazole, at a net charge of +2 − n"], "method": {"solvent": "There are two models of the water, both inside a continuum. The fuller one gives each solute 12 explicit outer waters, beyond any that are bound to its centre. The other has no outer waters. The continuum has no hydrogen bonds, and hydrates small or highly charged ions too weakly, so without outer waters a reaction that neutralises charge is often too favourable by many powers of ten.", "structures": "The learned potential OrbMol-v2, with a cheap continuum and corrections from DFT, searched the number of bound waters, the donors, the protons' places, the shape and the conformation. The lowest forms were then relaxed in B3LYP-D4 by PySCF, in C-PCM water with SMD's radii, with def2-SVP on H to F, def2-TZVP on heavier atoms (less the main groups' f functions), and diffuse functions on N, chalcogens and halogens. They were ranked by their free energy in ωB97M-V, the main method, less 8 kJ/mol for each bound water, which is our estimate of its gain from outer waters. The lowest was given outer waters, as were any close second and any likely form with one or two more bound waters, which may last only among outer ones. The lowest of those was then taken, by that method and the potential's vibrations, or by DFT's own where those were in doubt. It's used in every method. The model with no outer waters uses the form from which that cluster was begun, which needn't be its own lowest. Except under its clusters, a species is described below as it is with no outer waters.", "outer_waters": "The learned potential searched about 250 arrangements of the outer waters on that form, and B3LYP-D4 relaxed the whole of the likeliest cluster in which the solute keeps its protons and ligands. Its vibrations are from one-sided differences of DFT's forces, less the potential's estimate of their anharmonic error. A solute X has the chemical potential of X(H₂O)₁₂, less that of (H₂O)₁₂ at a twelfth of the liquid's concentration. One minimum so stands for the liquid's many arrangements. Bound waters may come off as it relaxes, which leaves more than 12 outer ones, and those further ones are subtracted at water's own chemical potential. The solute's conformation isn't searched again among the waters, so it may keep an inner hydrogen bond that they would really open. A free ligand, or an ion with only water's ligands, usually has the mean of two or three independent searches. Any CCSD(T) value with outer waters is ωB97M-V's, plus what CCSD(T) changes in the reaction without them, in which each proton is for this counted as H₃O⁺ less H₂O. There is none if a species has another form among the waters.", "free_energies": "All methods share the terms for nuclear motion: a rigid rotor with B3LYP-D4's unscaled harmonic vibrations, from differences of its forces, with Grimme's free-rotor entropy for modes under about 100 cm⁻¹. Small imaginary wavenumbers, which waters' nearly free turns often give, count as real. The terms include the spin's multiplicity and the symmetry number, which for a complex and its clusters is that of its donors on the nearest ideal polyhedron, halved if it's chiral and its ligand isn't. A linear complex has the whole molecule's, if that is larger. Other forms, conformers and orbital degeneracy aren't counted. Solutes are at 1 mol/L, and water is the pure liquid.", "energies": "Final energies are single points by PySCF, in the def2-TZVPD basis with density fitting, in SMD's continuum of water at 25 °C, with SMD18's radii for Br and I and at least 2 Å for each metal. Elements past Kr have def2's scalar-relativistic core potentials, and there is no other relativity, no spin–orbit coupling and no counterpoise correction. The second continuum is C-PCM, with 1.2 times the van der Waals radii (1.32 Å for H, and at least 2.4 Å for metals) and no surface tensions. The values in a vacuum are on the same structures. There most ions with two or more negative charges don't bind their last electrons, which only the basis holds in. CCSD(T) is a composite estimate of its basis limit in a vacuum, with ωB97M-V's solvation energy added: Hartree–Fock in quadruple zeta, MP2's correlation extrapolated from triple and quadruple zeta (both by PySCF), and Psi4's DLPNO-CCSD(T) less its local MP2 in triple zeta, with its normal cut-offs, but for a tight one on pairs and looser ones on triples. The bases are jun-cc-pV(n+d)Z for H, B to F and Al to Cl, cc-pwCVnZ for the d block, and aug-cc-pwCVnZ less its highest diffuse shell for the heavier p block, with core potentials from Cu on. The d block's outer cores and the heavier p block's d shells are correlated, and other cores are frozen. On 14 small reactions of ours, the local approximation was 0.014 eV (0.6% of their mean size) from canonical CCSD(T) on average, and at most 0.04 eV (3%), and bound every complex a little too weakly.", "water": "With outer waters, a water molecule's chemical potential is the step from (H₂O)₁₂ to (H₂O)₁₃, by the means of about 16 searches of each. Without them, it's that of one molecule in the continuum, at 55.34 mol/L.", "properties": "Charges, spins and Wiberg's bond orders are of ωB97M-V's orbitals in SMD, in intrinsic atomic orbitals that are built on the free atoms' Hartree–Fock orbitals. The frontier levels are that calculation's too, where the lowest empty one is often a diffuse state, and the dipole is about the centre of mass.", "tests": "Of 464 species that were searched again with twice the starts, 13 came out over 14 kJ/mol lower with outer waters, which is 2.5 powers of ten in a constant, and 13 as much higher. The largest fall was 25 kJ/mol. Of 925 searches of outer waters on ions that had several, 1 ended over 25 kJ/mol above their middle one, or the lower of two. Such a stray is left out, but wouldn't be noticed in a complex with a ligand, which nearly always has only one. In 189 reactions with no outer waters, ωB97M-V/def2-QZVPPD was 2.9 kJ/mol from the main method on average (4.2% of their free energies' mean size). In 189 reactions with no outer waters, ωB97M-V by Psi4 was 0.9 kJ/mol from the main method on average (1.3% of their free energies' mean size).", "runs": "The runs below include those on rival forms, whose warnings needn't apply to the forms that are used."}, "doubts": ["Some of these results are doubtful; see the notes after them."], "results": [{"model": "with 12 outer waters", "equation": "[Pd(H₂O)₄]²⁺ + C₂H₂N₃⁻ ⇌ [Pd(C₂H₃N₃)(OH)(H₂O)₂]⁺ + H₂O", "known_error": "Against 553 binding constants that were measured, or follow from measured constants, ωB97M-V's values with 12 outer waters were 2.5 powers of ten off on average (50% of their mean size), with a mean error of +1.8. The other methods' average misses were: PBE0-D3(BJ) 3.3, r²SCAN-D4 2.9, CCSD(T) 2.5 (on 131). Between like-charged cases that differ only in the ion or the ligand, the 2741 changes were off by 67% of their measured mean size, and 92% of the 1754 of a power of ten or more had the right sign. Within one oxidation state, the 2708 changes were off by 67% of their measured mean size, and 92% of the 1736 of a power of ten or more had the right sign. The check of ωB97M-V, whose marks were 2 powers of ten, 50% and 85%, was missed. For the 270 with a ligand that we class, like this one, as binding by one donor, the mean error was +0.3, with a standard deviation of 1.9. For the 137 with this case's charges, the mean error was +1.3, with a standard deviation of 2.0. For the 11 with this ion, the mean error was +0.3, with a standard deviation of 1.9. Too few have this ligand to give an error for those.", "scatter": "Independent searches of one solute's outer waters scatter by about 6 kJ/mol, which here is a standard deviation of about 1.3 in the value.", "log₁₀ K of binding": {"ωB97M-V": 13.8, "PBE0-D3(BJ)": 14.9, "r²SCAN-D4": 14.8, "CCSD(T)": 15.7}, "agreement": "The 4 methods agree in sign, and span 1.9, or 14% of ωB97M-V's value. They share the structures and the model of the water, whose errors aren't in that spread."}, {"model": "with no outer waters", "equation": "[Pd(H₂O)₄]²⁺ + C₂H₂N₃⁻ ⇌ [Pd(C₂H₃N₃)(OH)(H₂O)₂]⁺ + H₂O", "known_error": "Against 553 binding constants that were measured, or follow from measured constants, ωB97M-V's values with no outer waters were 9.3 powers of ten off on average (185% of their mean size), with a mean error of +9.3. The other methods' average misses were: PBE0-D3(BJ) 10.0, r²SCAN-D4 10.1, LC-ωPBE-D3(BJ) 10.4, CCSD(T) 9.1 (on 188). Between like-charged cases that differ only in the ion or the ligand, the 2741 changes were off by 121% of their measured mean size, and 93% of the 1754 of a power of ten or more had the right sign. Within one oxidation state, the 2708 changes were off by 120% of their measured mean size, and 93% of the 1736 of a power of ten or more had the right sign. The check of ωB97M-V, whose marks were 2 powers of ten, 50% and 85%, was missed. For the 270 with a ligand that we class, like this one, as binding by one donor, the mean error was +6.9, with a standard deviation of 5.1. For the 137 with this case's charges, the mean error was +7.7, with a standard deviation of 4.2. For the 11 with this ion, the mean error was +6.0, with a standard deviation of 3.2. Too few have this ligand to give an error for those.", "log₁₀ K of binding": {"ωB97M-V": 23.5, "PBE0-D3(BJ)": 26.0, "r²SCAN-D4": 26.9, "LC-ωPBE-D3(BJ)": 25.8, "CCSD(T)": 25.4}, "agreement": "The 5 methods agree in sign, and span 3.4, or 14% of ωB97M-V's value. They share the structures and the model of the water, whose errors aren't in that spread.", "in_another_continuum": {"ωB97M-V in C-PCM": 30.7}}], "free_energy's_parts_kJ_per_mol": {"ωB97M-V energy in a vacuum": -1068.0, "ωB97M-V SMD solvation": 920.6, "B3LYP-D4 nuclear motion, with spin and symmetry": 13.4, "total with no outer waters": -134.0, "ωB97M-V change to the model with outer waters": 55.2, "total with 12 outer waters": -78.8}, "species": [{"species": "[Pd(H₂O)₄]²⁺", "spin": "singlet", "spins_tried": ["singlet"], "coordination_number": 4, "shape": "square planar", "bonds_to_the_centre": [{"donor": "H₂O", "B3LYP-D4_lengths_Å": [2.037, 2.037, 2.039, 2.039], "ωB97M-V_bond_orders": [0.34, 0.34, 0.33, 0.33]}], "ωB97M-V_charges_e": {"Pd": 1.11, "H₂O, on average": 0.22}, "most_positive_proton": {"on": "O", "ωB97M-V_charge_e": 0.457, "B3LYP-D4_bond_length_Å": 0.976}, "ωB97M-V_levels_eV": {"highest filled": -11.048, "lowest empty": -1.159}, "ωB97M-V_dipole_D": 3.67, "ωB97M-V_SMD_solvation_energy_kJ_per_mol": -980.7, "CCSD_T1_diagnostic": 0.0158, "B3LYP-D4_zero_point_energy_kJ_per_mol": 270.7, "B3LYP-D4_symmetric_stretch_of_the_bonds_to_the_centre_cm⁻¹": 446, "symmetry_number": 8, "searched": {"relaxations by the learned potential": 264, "constitutions ranked by DFT": 4, "forms that DFT began to relax": 5}, "its_clusters_with_outer_waters": [{"hydrogen_bonds_given_to_the_outer_waters": 8, "hydrogen_bonds_taken_from_them": 2, "ωB97M-V_charge_on_them_e": 0.71, "B3LYP-D4_bonds_to_the_centre_Å": {"H₂O": [2.032, 2.036, 2.036, 2.044]}, "ωB97M-V_chemical_potential_less_that_with_no_outer_waters_kJ_per_mol": -66.3}, {"hydrogen_bonds_given_to_the_outer_waters": 8, "hydrogen_bonds_taken_from_them": 2, "ωB97M-V_charge_on_them_e": 0.65, "B3LYP-D4_bonds_to_the_centre_Å": {"H₂O": [2.03, 2.038, 2.04, 2.048]}, "ωB97M-V_chemical_potential_less_that_with_no_outer_waters_kJ_per_mol": -47.0}, {"hydrogen_bonds_given_to_the_outer_waters": 8, "hydrogen_bonds_taken_from_them": 2, "ωB97M-V_charge_on_them_e": 0.74, "B3LYP-D4_bonds_to_the_centre_Å": {"H₂O": [2.034, 2.034, 2.035, 2.043]}, "ωB97M-V_chemical_potential_less_that_with_no_outer_waters_kJ_per_mol": -60.4}]}, {"species": "C₂H₂N₃⁻", "spin": "singlet", "ωB97M-V_most_negative_donor's_charge_e": -0.59, "ωB97M-V_levels_eV": {"highest filled": -8.718, "lowest empty": 1.542}, "ωB97M-V_dipole_D": 2.23, "ωB97M-V_SMD_solvation_energy_kJ_per_mol": -270.0, "CCSD_T1_diagnostic": 0.0133, "B3LYP-D4_zero_point_energy_kJ_per_mol": 122.0, "symmetry_number": 2, "searched": {"relaxations by the learned potential": 132, "constitutions ranked by DFT": 1, "forms that DFT began to relax": 1}, "its_clusters_with_outer_waters": [{"hydrogen_bonds_given_to_the_outer_waters": 0, "hydrogen_bonds_taken_from_them": 5, "ωB97M-V_charge_on_them_e": -0.41, "ωB97M-V_chemical_potential_less_that_with_no_outer_waters_kJ_per_mol": -3.3}, {"hydrogen_bonds_given_to_the_outer_waters": 0, "hydrogen_bonds_taken_from_them": 5, "ωB97M-V_charge_on_them_e": -0.39, "ωB97M-V_chemical_potential_less_that_with_no_outer_waters_kJ_per_mol": -5.6}, {"hydrogen_bonds_given_to_the_outer_waters": 0, "hydrogen_bonds_taken_from_them": 5, "ωB97M-V_charge_on_them_e": -0.4, "ωB97M-V_chemical_potential_less_that_with_no_outer_waters_kJ_per_mol": -9.1}]}, {"species": "[Pd(C₂H₃N₃)(OH)(H₂O)₂]⁺", "spin": "singlet", "spins_tried": ["singlet"], "coordination_number": 4, "shape": "square planar", "opposite_each_other": ["H₂O and OH", "H₂O and ring N (like atom 1) of C₂H₃N₃"], "bonds_to_the_centre": [{"donor": "ring N (like atom 1) of C₂H₃N₃", "B3LYP-D4_lengths_Å": [1.992], "ωB97M-V_bond_orders": [0.43]}, {"donor": "OH", "B3LYP-D4_lengths_Å": [1.965], "ωB97M-V_bond_orders": [0.55]}, {"donor": "H₂O", "B3LYP-D4_lengths_Å": [2.09, 2.108], "ωB97M-V_bond_orders": [0.24, 0.24]}], "ωB97M-V_charges_e": {"Pd": 0.96, "C₂H₃N₃": 0.33, "H₂O, on average": 0.14, "OH": -0.58}, "the_ligands'_movable_protons_are_on": {"ring N (like atom 3)": 1}, "most_positive_proton": {"on": "O", "ωB97M-V_charge_e": 0.445, "B3LYP-D4_bond_length_Å": 0.973}, "ωB97M-V_levels_eV": {"highest filled": -9.923, "lowest empty": 0.158}, "ωB97M-V_dipole_D": 8.24, "ωB97M-V_SMD_solvation_energy_kJ_per_mol": -299.3, "CCSD_T1_diagnostic": 0.0187, "B3LYP-D4_zero_point_energy_kJ_per_mol": 332.2, "symmetry_number": 1, "searched": {"relaxations by the learned potential": 528, "constitutions ranked by DFT": 41, "forms that DFT began to relax": 9}, "other_forms": [{"form": "[Pd(C₂H₃N₃)(OH)(H₂O)₂]⁺", "spin": "singlet", "shape": "square planar", "donors": {"ring N (like atom 3) of C₂H₃N₃": 1, "H₂O": 2, "OH": 1}, "the_ligands'_movable_protons_are_on": {"ring N (like atom 1)": 1}, "free_energy_above_it_with_no_outer_waters_kJ_per_mol": {"ωB97M-V": -3.1, "PBE0-D3(BJ)": -1.8, "r²SCAN-D4": -1.0, "LC-ωPBE-D3(BJ)": -3.5}}], "B3LYP-D4_harmonic_wavenumbers_cm⁻¹": "50 87 116 165 165 182 198 220 263 271 288 315 392 400 546 576 627 681 692 700 716 840 876 901 914 979 996 1086 1126 1165 1232 1354 1451 1550 1569 1580 1580 3289 3303 3487 3572 3713 3765 3775 3788", "B3LYP-D4_atoms_Å": "Pd 0.000 0.000 0.000; C -0.185 1.676 -3.665; N -1.125 0.723 -3.902; C -1.246 0.003 -2.767; N -0.409 0.511 -1.882; N 0.262 1.562 -2.438; H 0.136 2.416 -4.396; H -1.914 -0.841 -2.619; O 1.544 1.435 -0.037; O -1.372 -1.406 0.032; O 0.476 -0.554 1.958; H -1.641 0.572 -4.771; H 1.460 2.109 0.660; H 1.423 1.904 -0.895; H -2.226 -0.991 -0.165; H 0.592 0.200 2.563; H -0.245 -1.090 2.335", "forms_compared_with_outer_waters": {"about": "Each is from its own search, and as DFT left it. Their free energies are by ωB97M-V and the learned potential's vibrations, and are unsure by about 10 kJ/mol. ", "forms": [{"form": "[Pd(C₂H₃N₃)(OH)(H₂O)₂]⁺", "spin": "singlet", "shape": "square planar", "donors": {"ring N (like atom 1) of C₂H₃N₃": 1, "H₂O": 2, "OH": 1}, "the_ligands'_movable_protons_are_on": {"ring N (like atom 3)": 1}, "free_energy_kJ_per_mol": 0}, {"form": "[Pd(C₂H₃N₃)(OH)(H₂O)₂]⁺", "spin": "singlet", "shape": "square planar", "donors": {"ring N (like atom 3) of C₂H₃N₃": 1, "H₂O": 2, "OH": 1}, "the_ligands'_movable_protons_are_on": {"ring N (like atom 1)": 1}, "free_energy_kJ_per_mol": 6}]}, "its_clusters_with_outer_waters": [{"hydrogen_bonds_given_to_the_outer_waters": 4, "hydrogen_bonds_taken_from_them": 3, "ωB97M-V_charge_on_them_e": 0.15, "B3LYP-D4_bonds_to_the_centre_Å": {"ring N (like atom 1) of C₂H₃N₃": [1.992], "OH": [1.991], "H₂O": [2.075, 2.079]}, "ωB97M-V_chemical_potential_less_that_with_no_outer_waters_kJ_per_mol": -17.7}], "the_first_cluster's_B3LYP-D4_atoms_Å": "Pd 0.000 0.000 0.000; C -2.337 0.896 -3.193; N -1.961 -0.340 -3.608; C -1.160 -0.830 -2.643; N -1.060 0.076 -1.685; N -1.799 1.169 -2.025; H -2.992 1.558 -3.754; H -0.681 -1.805 -2.654; O 1.046 1.712 -0.547; O -0.883 -1.713 0.501; O 1.122 -0.049 1.745; H -2.229 -0.832 -4.516; H 1.089 2.417 0.172; H 0.666 2.156 -1.322; H -1.843 -1.580 0.523; H 0.642 0.489 2.448; H 1.119 -0.978 2.098; O 0.675 -2.624 2.435; H 0.253 -2.689 3.305; H -0.061 -2.421 1.794; O -0.363 -3.723 -1.162; H -0.112 -4.480 -0.612; H -0.538 -2.974 -0.522; O -2.163 3.469 -0.421; H -1.437 4.079 -0.685; H -2.024 2.657 -0.965; O 0.023 5.183 -0.872; H 0.561 4.759 -0.170; H 0.515 5.028 -1.693; O 1.074 3.649 1.217; H 0.220 3.577 1.721; H 1.787 3.715 1.870; O -0.251 1.271 3.568; H 0.310 1.718 4.220; H -0.726 2.000 3.093; O -2.612 5.398 3.506; H -2.894 5.173 4.407; H -2.003 6.145 3.623; O -2.755 -4.035 -2.432; H -1.886 -3.937 -1.962; H -3.233 -3.213 -2.242; O -1.410 3.290 2.181; H -1.774 3.288 1.257; H -1.844 4.038 2.655; O -2.628 -1.610 -5.874; H -2.551 -2.576 -5.672; H -1.953 -1.425 -6.568; O -0.743 -1.040 -7.846; H -0.795 -0.112 -8.125; H 0.168 -1.147 -7.531; O -2.376 -4.232 -5.126; H -3.060 -4.828 -5.465; H -2.528 -4.193 -4.146"}], "notes_on_the_results": {"doubts": ["[Pd(H₂O)₄]²⁺: In a cluster with outer waters: It has an imaginary wavenumber of 133i cm⁻¹, which was counted as real, so it may not be a minimum."]}, "run_times": ["a search by a learned potential (OrbMol-v2, with a cheap continuum), with single points by B3LYP-D4 in C-PCM water in PySCF, 4 runs (3 to 20 atoms): 18 to 287 s each on 8 vCPUs (AMD EPYC).", "relaxation of the likeliest forms by B3LYP-D4 in C-PCM water, in PySCF, 3 runs (3 to 13 atoms): 17 to 424 s each on 4 vCPUs (AMD EPYC).", "a search by a learned potential (OrbMol-v2, with a cheap continuum), with single points and forces by B3LYP-D4 in C-PCM water in PySCF, 3 runs (13 to 20 atoms): 104 to 506 s each on 8 vCPUs (AMD EPYC).", "vibrations by B3LYP-D4 in C-PCM water, in PySCF, 3 runs (3 to 13 atoms): 5 to 297 s each on 4 vCPUs (AMD EPYC).", "def2-TZVPD single points in PySCF, in four functionals in SMD water, and in ωB97M-V also in C-PCM and a vacuum, 7 runs (3 to 17 atoms): 11 to 719 s each on 4 vCPUs (AMD EPYC, Intel Xeon).", "a search of outer waters by a learned potential (OrbMol-v2, with a cheap continuum), 8 runs (43 to 53 atoms): 503 to 1,168 s each on 32 vCPUs (AMD EPYC, Intel Xeon).", "relaxation with outer waters by B3LYP-D4 in C-PCM water, in PySCF, 8 runs (43 to 53 atoms): 467 to 1,202 s each on 16 vCPUs (AMD EPYC, Intel Xeon).", "vibrations with outer waters by B3LYP-D4 in C-PCM water, in PySCF, 11 runs (43 to 53 atoms): 1,059 to 2,130 s each on 32 vCPUs (AMD EPYC, Intel Xeon).", "def2-TZVPD single points in PySCF, in three functionals in SMD water, 8 runs (43 to 53 atoms): 516 to 1,511 s each on 16 vCPUs (AMD EPYC, Intel Xeon).", "relaxation of the likeliest forms by B3LYP-D4 in C-PCM water, in PySCF (17 atoms): 670 s on 8 vCPUs (AMD EPYC).", "vibrations by B3LYP-D4 in C-PCM water, in PySCF, 2 runs (17 atoms): 238 to 288 s each on 16 vCPUs (AMD EPYC, Intel Xeon)."]}